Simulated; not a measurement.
{"formula": "SrCa7Mn7TiO21", "space_group": "P1", "property": "band gap", "method": {"name": "HSE06, without phonons or spin–orbit coupling", "program": "dft", "known_error": "In our tests HSE06 and r²SCAN disagreed on which magnets are half-metals, as on Co₂MnSi and Co₂FeSi, and we have no test of one spin's gap against measurement."}, "notes": ["HSE06 exaggerates a metal's splitting of the spins, and can make a half-metal of one that really has no such gap, or no moments.", "The calculation keeps the crystal's symmetry, so it could miss a gap that needs orbitals or charges to order, or atoms to pair.", "The remaining notes are on the crystal's structure and ground state.", "r²SCAN+U can choose the wrong magnetic order, or give one to a crystal that really has none."], "caution": "The crystal's structure or ground state is in some doubt; see the notes after the results.", "values": {"band_gap_eV": 0.0, "gap_of_one_spin_eV": 3.01, "sizes_of_the_largest_moments_within_atomic_spheres_μB": {"Mn": 3.38}}, "structure": {"cell": {"a": 7.605, "b": 7.645, "c": 7.656, "alpha": 90.49, "beta": 90.05, "gamma": 90.22}, "sites": [["Sr", "1a", -0.0032, -0.0049, 0.0039], ["Ca", "1a", 0.001, 0.5183, 0.0517], ["Ca", "1a", 0.5085, 0.5534, 0.5128], ["Ca", "1a", 0.5172, 0.5263, 0.0478], ["Ca", "1a", 0.5157, 0.0075, 0.4844], ["Ca", "1a", 0.5069, 0, 0.9949], ["Ca", "1a", 0.9731, 0.5156, 0.5012], ["Ca", "1a", 0.9965, 0.9735, 0.5066], ["Mn", "1a", 0.2517, 0.7377, 0.7557], ["Mn", "1a", 0.2584, 0.2687, 0.2554], ["Mn", "1a", 0.258, 0.7729, 0.2652], ["Mn", "1a", 0.752, 0.7541, 0.2628], ["Mn", "1a", 0.7537, 0.2384, 0.7508], ["Mn", "1a", 0.7549, 0.2597, 0.2609], ["Mn", "1a", 0.7515, 0.7475, 0.7631], ["Ti", "1a", 0.2516, 0.2815, 0.7663], ["O", "1a", 0.0083, 0.3036, 0.2731], ["O", "1a", 0.0021, 0.7571, 0.7277], ["O", "1a", 0.0531, 0.1606, 0.7286], ["O", "1a", 0.2103, 0.0236, 0.2603], ["O", "1a", 0.2259, 0.7565, 0.0079], ["O", "1a", 0.2406, 0.4845, 0.652], ["O", "1a", 0.2526, 0.3288, 0.9953], ["O", "1a", 0.2878, 0.8094, 0.5162], ["O", "1a", 0.3021, 0.5219, 0.2822], ["O", "1a", 0.4554, 0.1699, 0.7284], ["O", "1a", 0.5006, 0.7246, 0.7964], ["O", "1a", 0.508, 0.209, 0.2479], ["O", "1a", 0.5088, 0.8108, 0.2283], ["O", "1a", 0.713, 0.508, 0.2937], ["O", "1a", 0.7264, 0.7909, 0.5103], ["O", "1a", 0.7404, 0.9899, 0.8039], ["O", "1a", 0.7646, 0.2749, 0.0049], ["O", "1a", 0.7536, 0.4887, 0.7137], ["O", "1a", 0.764, 0.1904, 0.499], ["O", "1a", 0.7811, 0.725, 0.0147], ["O", "1a", 1.004, 0.7388, 0.2902]], "relaxed_in": "r²SCAN+U (U = 1.7 eV on Mn and 1.4 eV on Ti)", "starting_structure": "a calculated one from the Materials Project"}, "ground_state": {"method": "r²SCAN+U", "program": "dft", "energy_above_hull_meV_per_atom": 97, "band_gap_eV": 0.0, "magnetic_order": "ferrimagnetic", "kind_of_order_is_decided_in_this_method": false}, "notes_on_the_results": {"notes": ["It is a half-metal in HSE06: the minority spin has a gap of 3.01 eV, with the Fermi level about 1.6 eV above the gap's lower edge.", "In r²SCAN+U it is a half-metal too.", "The remaining notes are on the crystal's structure and ground state.", "The magnetic order is undecided, since the lowest states are too close to rank with confidence.", "Against the structure on which the magnetic orders were first compared, the lowest one's relaxation shifts atoms by up to 0.15 Å.", "The crystal comes out as a metal with its U, which suits insulators: a U favours moments, and an order of charges or orbitals that would open a gap can be missed."]}, "run_times": {"this_property": ["HSE06 single point with band energies, 2 runs (37 atoms, 36 k-points, bands at 8 k-points, spin-polarised): 2.2 to 4.9 min each on 32 vCPUs.", "PBEsol+U single point, 6 runs (37 atoms, 8 k-points, spin-polarised): 33 to 80 s each on 4 vCPUs, summing to 4.9 min.", "PBEsol+U search for the lowest filling of the orbitals (37 atoms, 8 k-points, spin-polarised, light settings): 84 s on 4 vCPUs (AMD EPYC).", "Together these used 4.2 vCPU-hours."]}}